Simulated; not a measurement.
{"film": "Ni2Si", "face": "δ-Ni₂Si(100)", "precursor": "NiCl2", "co_reactants": ["Si2H6"], "about": "A calculated cycle of thermal atomic layer deposition (ALD), in growth on one face of the film itself, so it says nothing of nucleation on another material. Its values are calculated, and use a measurement only where they say so. The precursor and the process may never have been tried, and volatility wasn't calculated. * marks an adsorbed species, (g) a gas and (s) a solid. Formulas show which atoms are joined, and no multiple bonds.", "caveat": "In rev-vdW-DF2's tests of this slab with Cl, CO and an adatom, a finer k-mesh than the energies' moved an energy of adsorption by up to 0.007 eV (0.5%), a wider cell (where the site was the same) by 0.009 eV (0.7%), and more held layers by 0.07 eV (5.0%), where the percentages are of those energies' mean size. The film is taken to be this form of the crystal, though it may grow in another, or be amorphous.", "series": ["Thermal ALD on δ-Ni₂Si(100) with Si2H6, in which the metal's precursor changes", "Thermal ALD on δ-Ni₂Si(100) from NiCl2, in which the co-reactant changes", "Thermal ALD from NiCl2 and Si2H6, in which the film or its face changes"], "conditions": "NiCl2 at 10 Pa for 2 s, then Si2H6 at 100 Pa for 10 s, each followed by 5 s in vacuum. Single NiCl2 units are in equilibrium with larger molecules, which are taken to land as such units with no barrier.", "method": {"slab": "The slab was cut from the crystal at rev-vdW-DF2's lattice (a = 5.016, b = 3.715, c = 7.040 Å), and is 6.9 Å thick, with its lowest 44% of atoms held and Ni outermost. In rev-vdW-DF2 it had the lowest surface energy, by only 1 to 3%, of 57 endings of 9 low-index faces that aren't polar, each in its smallest cell, at chemical potentials midway between those of the film's equilibria with its two neighbouring solids.", "dft": "Plane-wave PAW DFT in our DFT code. Each adsorbed fragment and each step was calculated alone on a slab about 11 to 14 Å wide. Learned potentials proposed poses and paths, and rev-vdW-DF2 gave the structures and the adsorbates' harmonic vibrations. r²SCAN+rVV10, optB88-vdW and RPBE are single points on those. optB88-vdW is close kin to rev-vdW-DF2, so their agreement shows little. RPBE has no dispersion, and can leave a molecule unbound on those structures, which acts as a false barrier to its landing, so its kinetics means little for bulky precursors.", "network": "The steps were listed by rule: the loss of each ligand, the scissions of small fragments, chosen transfers of H and of ligands, and the ways to volatile products. A step outside that list may be faster. A metal complex or silane that any of our cycles doses is taken only in the pose in which it lands, even where a step makes it on the face. Some have a form that is lower by 0.2 to about 2 eV, so such a step can be far too slow.", "rates": "Harmonic transition-state theory, on the adsorbates' own modes less a saddle's lowest, with those under 50 cm⁻¹ raised to that, and ideal gases with their full entropy. There's no tunnelling, and equivalent paths count once. Diffusion and a molecule's landing in its adsorbed state are assumed to have no barrier. An atom joins or leaves a solid, with no barrier, as a bare adatom. On a flat face a lone one usually lies well above the solid, so the last ligand may leave more easily at a real step or island. A metal atom can also do so with one of the face's O, as at a kink, and in a further run with one halogen. Either can give etching, which may or may not be real. Where DFT's layers of a compound film's own elements, or of Al or Zn, gather into islands, atoms also pass straight between those and the solids, which can speed etching as well as growth, though a step's values are a lone adatom's. Other atoms first have to leave theirs.", "simulation": "Our own mean-field rate equations, with 15 sites a nm² and nothing fitted to measurements, ran from the clean face for up to 100 cycles. Residues can go on building up for thousands, so even a growth that isn't marked as still changing may later fall, or stop. By-products never return, one with a metal, Si or B but no C or H leaves no faster than its vapour pressure in that functional allows (where it isn't also a reactant, and the calculated solids and 100 Pa of O2 can make it up; RPBE's is often many powers of ten above the others', and can give false etching), and the face keeps its structure. In a cycle, residues stay on top and block the face, and a solid that their chemical potentials favour is only noted. The precursor was also run by itself, on the steps that all its cycles on this face share, and once more with its metal's carbides, nitrides, oxides and phosphides free to grow and one atomic layer of the film within reach. Any carbon of its own can also become graphite, with no barrier, in a third such run, and in no other. In those three its own O, and its N except on a nitride, are crowded as its other fragments are. No other solid has a surface of its own, so the model can miss the growth of an oxide that ends a real window. The cycles ended sooner only where they repeated exactly, or were very slow to integrate. Any others are marked as still changing if their deposit varied by over 5% plus 0.005 atoms a nm² in the last 30, unless they swing. A swing's mean can depend on the time steps. The metal and each calculated compound of the film's two elements can grow, with no barrier to nucleation or to mixing, though a bare metal atom reaches a compound only through its pure solid, and one atomic layer of the earlier film can react in each cycle, or in the whole of a reactant's run by itself. Many windows rest on that depth. Si or B that nothing takes up stays adsorbed, so its dose limits itself by assumption. Bare foreign adatoms that are under 1e-20 a site name no solid, unless the face also holds islands of them, or bare carbon chains.", "crowding": "A fragment's binding weakens as in DFT's layers of it, or of one with the same two or more atoms other than H, and steeply beyond the densest, which a small cell can make too sharp for a large ligand. Any other, and NH3, is raised by the layer's spreading pressure times its van der Waals footprint, and if it's volatile by at most its binding. Any attraction in DFT's layers is left out, unless single atoms gather into islands. A gas with a calculated vapour pressure counts as volatile above 1e-4 Pa, a sharp switch that can itself start or stop the growth. Only this cycle's own layers lend their curves, so another cycle on this face may crowd the same fragment differently. A molecule that may lie on top of the layer takes almost no room, so one that evaporates slowly can pile up past a layer. A metal complex's saddle is raised as its reactants are, and any other by the mean of its two sides. There are no hydrogen bonds between unlike species, so NH3 and H2O are hindered too much. In 5678 of our rev-vdW-DF2 calculations of a fragment or a saddle in a layer of another, made after this rule was chosen, the mean rise was 0.52 eV, and 0.80 eV by this rule, whose mean error was 0.50 eV (77% of the rises' mean size). 40% of those layers were of O, CO, Cl or F, and 75% on pure metals. A full layer can jam, since a step's products need their whole size in it, which can give a false lack of growth. Growth can be very sensitive to those sizes: making one residue 7% smaller cut one cycle's a hundredfold, and giving fragments that differ only in H their own sizes, in place of one, moved some onsets by over 200 K, in several functionals alike. The model also assumes that H crowds only H, that bare metal atoms crowd only each other, that a co-reactant's own O, N, halogen, Si, B, Al or Zn species crowd only each other (but for O beside a halide or oxide precursor), and that all the rest crowd each other. In DFT's layers those groups do crowd each other. The assumption stands in for a real layer's defects and for reactions on top of it, so the groups' amounts can add up to more than a real face holds. One further run has a single group."}, "checks_against_measurements": ["This model missed our pass mark against published processes (70% of each outcome right, and temperatures within 50 K, better than guessing their median and 75% in order). So did an earlier version, whose cases guided its changes. It ran at its own doses, on flat faces, and is fitted to no case, but wasn't built blind to any. Growth counted, self-limited or not, at any temperature that the paper tried, unless one foreign solid stayed favoured. The figures are rev-vdW-DF2's. Its new cases are too few for a pass. Of 6 processes that grew the metal, it grew it in 3, but all of those are just old cases with one more dose. In 6 that grew an oxide or a nitride, it grew no metal, but nothing else either. For 7 precursors, its temperatures of decomposition were a mean 219 K from the published ones (42% of the absolute temperature; +162 K with its sign), or 120 K (23%; +40 K) if their carbon can become graphite, against 85 K for guessing their median. Many of the published ones are only upper bounds, and one is disputed. On the old cases, which are no test of the changes, it grew the metal in 19 of the 24 that did (RPBE in 4, and rev-vdW-DF2 in 2 if every adsorbate crowds every other), and wrongly in 3 of the 11 that didn't. It was off by 78 K (16%; +58 K) in 18 lowest reported temperatures of growth, against 47 K for guessing, and by 267 K (50%; +255 K) in 8 of decomposition, or 126 K (24%; +37 K) with graphite, against 86 K. Temperatures outside 50 to 650 °C count as those ends, and without graphite 9 of the 15 precursors didn't decompose below 650 °C. Most of the processes that grew the metal burn the ligands of Ru, Rh or Ir, and none confirms the model's growth from a chloride, or of a silicide or an aluminide.", "Against the tabulated enthalpies of 26 whole reactions of 12 precursors (halides, carbonyls and RuO₄), for each molecule of precursor, the mean absolute error was 1.57 eV (47% of the mean size) in rev-vdW-DF2, 1.59 (47%) in r²SCAN+rVV10, 1.94 (57%) in optB88-vdW and 1.76 (52%) in RPBE. Every one was too far uphill in every method, so the methods' spread doesn't show this error. VASP repeated three of them in all but RPBE, and was a further 0.05 to 0.36 eV uphill (2% to 13% of the error). In rev-vdW-DF2, 93 differences between them of over 0.3 eV (5.1 on average) were 15% off, and 95% had the right sign. So rev-vdW-DF2 missed our pass mark (0.5 eV and 15%). For 3 that burn two precursors' ligands, the mean absolute error was 5.53 eV (8.9% of the mean size) in rev-vdW-DF2, 4.46 (7.1%) in r²SCAN+rVV10, 5.67 (9.1%) in optB88-vdW and 4.88 (7.8%) in RPBE. So rev-vdW-DF2 missed our pass mark (the same).", "Against 15 barriers of small molecules on Ru, Rh, Ir and NiAl, derived from measurements (three are those of functionals that match molecular beams, one of them RPBE), the mean absolute error was 0.41 eV (46% of the mean size) in rev-vdW-DF2, 0.50 (55%) in r²SCAN+rVV10, 0.35 (39%) in optB88-vdW and 0.16 (18%) in RPBE. On average rev-vdW-DF2 put the 7 from the gas 0.56 eV (77%) too low, the 5 splittings on the surface 0.29 eV (31%) too low and the 3 recombinations 0.28 eV (22%) too high. In rev-vdW-DF2, 29 differences between them of over 0.2 eV (0.87 on average) were 58% off, and 86% had the right sign. So rev-vdW-DF2 missed our pass mark (0.2 eV and 25%, with differences under 50% off and 85% right in sign). RPBE met it. Trends between faces are barely tested. No measured case had a halogen, a precursor or a large ligand, or was on Mo or a silicide.", "Against 9 binding energies of H, O and small molecules on Ru, Rh and Ir, derived from measurements, the mean absolute error was 0.33 eV (29% of the mean size) in rev-vdW-DF2, 0.49 (43%) in r²SCAN+rVV10, 0.33 (29%) in optB88-vdW and 0.29 (25%) in RPBE. In rev-vdW-DF2, all of them were too strong. RPBE's error is mostly that of NH₃ and two alkanes, which it binds too weakly or not at all. In rev-vdW-DF2, 7 differences between them of over 0.2 eV (0.61 on average) were 25% off, and 100% had the right sign. So rev-vdW-DF2 missed our pass mark (0.2 eV and 25%, with differences under 50% off and 85% right in sign). Trends between faces are barely tested. No measured case had a halogen, a precursor or a large ligand, or was on Mo or a compound."], "this_network": {"fragments": 25, "steps": {"with a saddle": 33, "dropped, since a fragment of theirs falls apart by itself": 1}, "layers": 7}, "how_steps_are_given": "Each functional's list is the reaction energy and the barrier (electronic, in eV), and log10 of the rate constant per second at 200, 300 and 400 °C. All are for the bare face, and count from reactants that lie apart, so crowding changes them. A rate is the constant times each reactant's coverage, and a landing's is for one site at its dose's pressure. The bonds and the prefactor are rev-vdW-DF2's, and the prefactor goes with the electronic barrier at 300 °C. The lists of fastest steps rank only scissions, chosen transfers and desorption, and not additions or most other reverse steps, which may be faster.", "cycle": {"simulation": "rev-vdW-DF2's at 50 °C", "outcome": "self-limited growth", "its last cycle's balance for each Ni atom, to two figures, without traces but with side reactions, which an endless supply of gas can make huge": "0.51 [NiCl2]2(g) + 0.7 Si2H6(g) → 0.0096 Ni3Si2(s) + 0.31 Ni2Si(s) + 0.35 NiSi(s) + 0.18 SiCl4(g) + 0.2 SiHCl3(g) + 0.32 SiCl2(g) + 2 H2(g)", "doubt": "For its gases to leave at 50 °C, the model's crowding has to weaken their binding: SiCl2's by at least 1.5 eV. On a real face they may stay, or react in another way.", "route": "One closed route along that cycle's net flows, for one unit of Ni2Si. Others run beside it, so its net reaction needn't be the balance.", "net": {"reaction": "[NiCl2]2(g) + 7/5 Si2H6(g) → Ni2Si(s) + 2/5 SiHCl3(g) + 7/5 SiCl2(g) + 4 H2(g)", "electronic energy, and free energy at 200, 300 and 400 °C with each gas at 1 bar, in eV": {"rev-vdW-DF2": [-5.0, -6.72, -7.04, -7.36], "r²SCAN+rVV10": [-3.89, -5.61, -5.92, -6.24], "optB88-vdW": [-4.62, -6.33, -6.65, -6.97], "RPBE": [-3.95, -5.67, -5.98, -6.3]}, "agreement": "The functionals agree on the sign at 300 °C, where they differ by up to 1.12 eV, or 18% of its mean size.", "by_other_methods": {"about": "Enthalpy at 298 K, partly from measurement. The gases and the solid's free atoms are in each method, in Gaussians, with rev-vdW-DF2's vibrations. The atoms condense by their elements' measured enthalpies of sublimation (CRC Handbook, 2000), and a compound forms from its elements in rev-vdW-DF2. It has no spin–orbit coupling, whose lowering of a heavy atom would put deposition further downhill. No rate or simulation uses it. Against the tabulated enthalpies of 12 reductions of gaseous halides and oxides by H₂, the mean absolute error was 0.46 eV (20% of the mean size) in ωB97M-V, 0.55 (23%) in ωB97M(2) and 0.35 (15%) in CCSD(T). So ωB97M-V missed our pass mark (0.5 eV and 15%). On the 26 reactions by which the slabs' methods were checked, the mean absolute error was 0.72 eV (21% of the mean size) in ωB97M-V, 0.85 (25%) in ωB97M(2) and 0.32 (9.4%) in CCSD(T). On the 3 that burn ligands, the mean absolute error was 1.68 eV (2.7% of the mean size) in ωB97M-V, 1.68 (2.7%) in ωB97M(2) and 0.32 (2.1%) in CCSD(T) (on the 1 that gave a value). No scored case had Rh or Ir. The double hybrid ωB97M(2) can break down on Ni and Co complexes: it gives 4.0 eV for Ni(CO)4 → Ni + 4 CO, over twice CCSD(T)'s 1.9. No scored case had Co.", "enthalpy_at_25_°C_eV": {"ωB97M-V": -4.37, "ωB97M(2)": -3.83}}}, "doses": [{"dose": "NiCl2", "sum": "7/5 NiSi(s) + [NiCl2]2(g) → Ni2Si(s) + 7/5 NiCl2* + 2/5 SiCl3*", "steps": [{"step": "[NiCl2]2(g) → 2 NiCl2*", "rev-vdW-DF2": [-6.69, 0.0, 3.5, 2.4, 1.1], "r²SCAN+rVV10": [0.0], "optB88-vdW": [-6.52, 0.0, 3.4, 2.2, 0.9], "RPBE": [-4.82, 0.0, 0.0, -1.1, -2.0]}, {"step": "NiCl2* → NiCl* + Cl*", "times": "3/5", "rev-vdW-DF2": [-0.18, 0.22, 10.5, 10.9, 11.2], "r²SCAN+rVV10": [-0.25, 0.22, 10.4, 10.8, 11.1], "optB88-vdW": [-0.13, 0.24, 10.2, 10.7, 11.0], "RPBE": [-0.12, 0.22, 10.4, 10.8, 11.1], "bonds_at_the_saddle": "Ni–Cl 2.87 Å", "log10_prefactor": 12.8}, {"step": "NiCl* → Ni* + Cl*", "times": "3/5", "rev-vdW-DF2": [0.12, 0.25, 9.9, 10.3, 10.7], "r²SCAN+rVV10": [0.23, 0.35, 8.9, 9.5, 10.0], "optB88-vdW": [0.05, 0.2, 10.4, 10.8, 11.1], "RPBE": [0.07, 0.21, 10.3, 10.7, 11.0], "bonds_at_the_saddle": "Ni–Cl 3.02 Å", "log10_prefactor": 12.6}, {"step": "2 NiSi(s) → Ni2Si(s) + Si*", "times": "7/10", "reaction_energy_eV": {"rev-vdW-DF2": -0.07, "r²SCAN+rVV10": -0.05, "optB88-vdW": -0.05, "RPBE": -0.2}}, {"step": "Ni* → Ni(s)", "times": "3/5", "reaction_energy_eV": {"rev-vdW-DF2": -0.06, "r²SCAN+rVV10": -0.2, "optB88-vdW": -0.02, "RPBE": 0.08}}, {"step": "1/2 Ni(s) + Si* → 1/2 NiSi2(s)", "times": "6/5", "reaction_energy_eV": {"rev-vdW-DF2": -0.05, "r²SCAN+rVV10": -0.16, "optB88-vdW": -0.03, "RPBE": 0.04}}, {"step": "2/3 NiSi2(s) → 1/3 Ni2Si(s) + Si*", "times": "9/10", "reaction_energy_eV": {"rev-vdW-DF2": -0.32, "r²SCAN+rVV10": -0.2, "optB88-vdW": -0.32, "RPBE": -0.39}}, {"step": "Cl* + Si* → SiCl*", "times": "2/5", "rev-vdW-DF2": [0.21, 0.54, 7.1, 8.1, 8.8], "r²SCAN+rVV10": [0.26, 0.58, 6.7, 7.8, 8.5], "optB88-vdW": [0.17, 0.53, 7.2, 8.2, 8.9], "RPBE": [-0.03, 0.49, 7.6, 8.5, 9.2], "bonds_at_the_saddle": "Si–Cl 2.28 Å", "log10_prefactor": 12.8}, {"step": "SiCl* + Cl* → SiCl2*", "times": "2/5", "rev-vdW-DF2": [0.13, 0.24, 9.9, 10.3, 10.6], "r²SCAN+rVV10": [0.01, 0.18, 10.5, 10.8, 11.1], "optB88-vdW": [0.16, 0.25, 9.8, 10.2, 10.5], "RPBE": [0.35, 0.44, 7.7, 8.5, 9.1], "bonds_at_the_saddle": "Si–Cl 2.75 Å", "log10_prefactor": 12.4}, {"step": "SiCl2* + Cl* → SiCl3*", "times": "2/5", "rev-vdW-DF2": [0.22, 0.44, 7.8, 8.7, 9.2], "r²SCAN+rVV10": [0.31, 0.43, 7.9, 8.7, 9.3], "optB88-vdW": [0.08, 0.44, 7.7, 8.6, 9.2], "RPBE": [0.03, 0.42, 8.0, 8.8, 9.3], "bonds_at_the_saddle": "Si–Cl 2.92 Å", "log10_prefactor": 12.5}]}, {"dose": "Si2H6", "sum": "7/5 NiCl2* + 2/5 SiCl3* + 7/5 Si2H6(g) → 7/5 NiSi(s) + 2/5 SiHCl3(g) + 7/5 SiCl2(g) + 4 H2(g)", "steps": [{"step": "Si2H6(g) → Si2H6*", "times": "7/5", "rev-vdW-DF2": [-3.0, 0.0, 5.0, 5.0, 4.9], "r²SCAN+rVV10": [-3.45, 0.0, 5.0, 5.0, 4.9], "optB88-vdW": [-2.71, 0.0, 5.0, 5.0, 4.9], "RPBE": [-2.06, 0.0, 5.0, 5.0, 4.9]}, {"step": "NiCl2* → NiCl* + Cl*", "times": "7/5", "values": "as above"}, {"step": "Si2H6* → SiH3SiH2* + H*, with no saddle by assumption", "times": "7/5", "note": "Many starts of Si2H6* fell apart as they relaxed on the learned potential PET-MAD, so the simulation lets it split and rejoin with no saddle, beside any path that has one. DFT didn't test that.", "reaction_energy_eV": {"rev-vdW-DF2": -0.13, "r²SCAN+rVV10": -0.14, "optB88-vdW": -0.1, "RPBE": -0.1}}, {"step": "SiH3SiH2* → SiH2* + SiH3*", "times": "7/5", "rev-vdW-DF2": [-0.35, 0.37, 9.0, 9.6, 10.0], "r²SCAN+rVV10": [-0.5, 0.41, 8.6, 9.3, 9.7], "optB88-vdW": [-0.21, 0.39, 8.8, 9.4, 9.9], "RPBE": [-0.21, 0.42, 8.4, 9.1, 9.6], "bonds_at_the_saddle": "Si–Si 3.44 Å", "log10_prefactor": 12.9}, {"step": "NiCl* → Ni* + Cl*", "times": "7/5", "values": "as above"}, {"step": "SiH3* → SiH2* + H*", "times": "7/5", "rev-vdW-DF2": [0.37, 0.37, 9.9, 10.5, 11.0], "r²SCAN+rVV10": [0.43, 0.43, 9.4, 10.1, 10.7], "optB88-vdW": [0.39, 0.41, 9.6, 10.3, 10.8], "RPBE": [0.35, 0.37, 9.9, 10.5, 11.0], "bonds_at_the_saddle": "Si–H 2.37 Å", "log10_prefactor": 13.8}, {"step": "SiH2* → SiH* + H*", "times": "7/5", "rev-vdW-DF2": [0.03, 0.34, 10.3, 10.8, 11.2], "r²SCAN+rVV10": [0.02, 0.41, 9.5, 10.2, 10.7], "optB88-vdW": [0.06, 0.37, 9.9, 10.5, 10.9], "RPBE": [-0.06, 0.3, 10.6, 11.1, 11.5], "bonds_at_the_saddle": "Si–H 2.30 Å", "log10_prefactor": 13.8}, {"step": "SiH2* + Cl* → SiH2Cl*", "times": "7/5", "rev-vdW-DF2": [-0.19, 0.22, 10.1, 10.5, 10.8], "r²SCAN+rVV10": [-0.22, 0.25, 9.8, 10.3, 10.6], "optB88-vdW": [-0.17, 0.24, 9.9, 10.4, 10.7], "RPBE": [-0.29, 0.2, 10.3, 10.7, 11.0], "bonds_at_the_saddle": "Si–Cl 2.62 Å", "log10_prefactor": 12.5}, {"step": "SiH2Cl* → SiHCl* + H*", "times": "7/5", "rev-vdW-DF2": [0.29, 0.3, 10.7, 11.2, 11.6], "r²SCAN+rVV10": [0.35, 0.35, 10.1, 10.8, 11.3], "optB88-vdW": [0.3, 0.33, 10.4, 10.9, 11.3], "RPBE": [0.25, 0.28, 10.9, 11.4, 11.7], "bonds_at_the_saddle": "Si–H 2.27 Å", "log10_prefactor": 13.9}, {"step": "SiHCl* → SiCl* + H*", "times": "7/5", "rev-vdW-DF2": [0.13, 0.24, 11.1, 11.5, 11.8], "r²SCAN+rVV10": [0.31, 0.31, 10.4, 11.0, 11.4], "optB88-vdW": [0.12, 0.28, 10.7, 11.2, 11.5], "RPBE": [-0.11, 0.21, 11.4, 11.8, 12.0], "bonds_at_the_saddle": "Si–H 2.22 Å", "log10_prefactor": 13.6}, {"step": "SiCl* + Cl* → SiCl2*", "times": "7/5", "values": "as above"}, {"step": "SiCl2* → SiCl2(g)", "times": "7/5", "rev-vdW-DF2": [-10.8, -5.9, -2.6], "r²SCAN+rVV10": [3.21, 3.21, -16.2, -10.5, -6.4], "optB88-vdW": [2.56, 2.56, -9.3, -4.7, -1.5], "RPBE": [1.88, 1.88, -2.0, 1.3], "log10_prefactor": 17.8}, {"step": "SiH* → Si* + H*", "times": "7/5", "rev-vdW-DF2": [-0.02, 0.22, 11.4, 11.7, 12.0], "r²SCAN+rVV10": [0.17, 0.29, 10.7, 11.1, 11.5], "optB88-vdW": [0.01, 0.29, 10.7, 11.2, 11.5], "RPBE": [-0.05, 0.37, 9.9, 10.5, 10.9], "bonds_at_the_saddle": "Si–H 1.91 Å", "log10_prefactor": 13.7}, {"step": "SiCl3* + H* → SiHCl3*, with no saddle by assumption", "times": "2/5", "note": "Many starts of SiHCl3* fell apart as they relaxed on the learned potential PET-MAD, so the simulation lets it split and rejoin with no saddle, beside any path that has one. DFT didn't test that.", "reaction_energy_eV": {"rev-vdW-DF2": 0.25, "r²SCAN+rVV10": 0.22, "optB88-vdW": 0.24, "RPBE": 0.23}}, {"step": "SiHCl3* → SiHCl3(g)", "times": "2/5", "rev-vdW-DF2": [1.57, 1.57, 0.3, 3.1, 5.0], "r²SCAN+rVV10": [1.81, 1.81, -2.3, 1.0, 3.2], "optB88-vdW": [1.52, 1.52, 0.9, 5.4], "RPBE": [0.62, 0.62, 10.4, 11.4, 12.1], "log10_prefactor": 16.9}, {"step": "2 H* → H2*", "times": "4", "rev-vdW-DF2": [-0.04, 0.4, 9.3, 10.1, 10.7], "r²SCAN+rVV10": [-0.05, 0.37, 9.7, 10.4, 10.9], "optB88-vdW": [-0.09, 0.4, 9.4, 10.2, 10.7], "RPBE": [-0.01, 0.47, 8.7, 9.6, 10.2], "bonds_at_the_saddle": "H–H 1.59 Å", "log10_prefactor": 13.7}, {"step": "H2* → H2(g)", "times": "4", "rev-vdW-DF2": [0.58, 0.58, 9.0, 9.9, 10.6], "r²SCAN+rVV10": [0.73, 0.73, 7.4, 8.6, 9.5], "optB88-vdW": [0.52, 0.52, 9.7, 10.5, 11.1], "RPBE": [0.37, 0.37, 11.2, 11.7, 12.1], "log10_prefactor": 15.0}, {"step": "Ni* → Ni(s)", "times": "7/5", "values": "as above"}, {"step": "1/2 Ni(s) + Si* → 1/2 NiSi2(s)", "times": "14/5", "values": "as above"}, {"step": "NiSi2(s) → NiSi(s) + Si*", "times": "7/5", "reaction_energy_eV": {"rev-vdW-DF2": -0.44, "r²SCAN+rVV10": -0.28, "optB88-vdW": -0.45, "RPBE": -0.49}}]}]}, "competing_reactions": {"fastest_steps_of_each_reactant_and_ligand": {"NiCl2*": [{"step": "NiCl2* → NiCl* + Cl*", "values": "as above"}, {"step": "NiCl2* + Si* → NiCl* + SiCl*", "note": "Its top is the highest of several saddles.", "rev-vdW-DF2": [0.03, 0.25, 10.1, 10.5, 10.9], "r²SCAN+rVV10": [0.01, 0.23, 10.2, 10.6, 10.9], "optB88-vdW": [0.05, 0.25, 10.0, 10.5, 10.8], "RPBE": [-0.15, 0.32, 9.3, 9.9, 10.3], "bonds_at_the_saddle": "Ni–Cl 2.33 Å, Cl–Si 2.99 Å", "log10_prefactor": 12.7}, {"step": "NiCl2* + SiH3* → NiCl* + SiH3Cl*", "note": "In DFT further bonds parted beyond its top.", "rev-vdW-DF2": [0.38, 1.07, 1.6, 3.7, 5.1], "r²SCAN+rVV10": [0.45, 1.25, -0.3, 2.0, 3.7], "optB88-vdW": [0.33, 0.92, 3.2, 5.0, 6.2], "RPBE": [0.31, 0.96, 4.6, 5.9], "bonds_at_the_saddle": "Ni–Cl 2.94 Å, Cl–Si 2.52 Å", "log10_prefactor": 13.0}, {"step": "NiCl2* → NiCl2(g)", "rev-vdW-DF2": [3.88, 3.88, -23.6, -16.5, -11.6], "r²SCAN+rVV10": [3.69, 3.69, -21.6, -14.9, -10.2], "optB88-vdW": [3.79, 3.79, -22.5, -15.7, -10.9], "RPBE": [2.74, 2.74, -11.5, -6.5, -3.1], "log10_prefactor": 17.6}], "Si2H6*": [{"step": "Si2H6* → SiH3SiH2* + H*", "rev-vdW-DF2": [-0.13, 0.02, 13.0, 13.1, 13.1], "r²SCAN+rVV10": [-0.14, 0.01, 13.0, 13.1, 13.1], "optB88-vdW": [-0.1, 0.04, 12.9, 12.9, 13.0], "RPBE": [-0.1, 0.03, 12.9, 13.0, 13.0], "bonds_at_the_saddle": "Si–H 2.08 Å", "log10_prefactor": 13.3}, {"step": "Si2H6* → 2 SiH3*", "rev-vdW-DF2": [-0.85, 0.8, 4.6, 6.2, 7.4], "r²SCAN+rVV10": [-1.06, 0.95, 2.9, 4.8, 6.2], "optB88-vdW": [-0.7, 0.67, 5.9, 7.3, 8.3], "RPBE": [-0.66, 0.83, 4.2, 5.9, 7.1], "bonds_at_the_saddle": "Si–Si 3.29 Å", "log10_prefactor": 13.2}, {"step": "Si2H6* + Cl* → SiH3SiH2* + HCl*", "rev-vdW-DF2": [0.94, 1.28, 0.4, 2.6, 4.2], "r²SCAN+rVV10": [1.02, 1.45, -1.5, 1.1, 2.9], "optB88-vdW": [0.94, 1.29, 0.2, 2.5, 4.1], "RPBE": [0.85, 1.32, -0.1, 2.2, 3.9], "bonds_at_the_saddle": "Si–H 2.48 Å, H–Cl 1.52 Å", "log10_prefactor": 13.8}, {"step": "Si2H6* → Si2H6(g)", "rev-vdW-DF2": [3.0, 3.0, -14.2, -8.6, -4.7], "r²SCAN+rVV10": [3.45, 3.45, -19.0, -12.5, -8.0], "optB88-vdW": [2.71, 2.71, -11.1, -6.0, -2.5], "RPBE": [2.06, 2.06, -4.2, -0.3, 2.4], "log10_prefactor": 17.8}]}, "the_precursor_alone": {"about": "One dose and purge of the precursor on the clean face at 400 °C, in rev-vdW-DF2's simulation.", "gases_given_off_less_taken_up_per_nm2": {"NiCl2(g)": -29, "Cl2(g)": 16, "SiCl4(g)": 5.0, "[NiCl2]2(g)": -0.12}, "left_on_each_nm2": {"Ni*": 3.8, "NiCl2*": 3.4, "Cl*": 0.57, "NiCl*": 0.13}, "doubt": "For its gases to leave at 400 °C, the model's crowding has to weaken their binding: Cl2's by at least 2.0 eV. On a real face they may stay, or react in another way.", "one_of_its_routes": "NiCl2(g) → Ni(s) + Cl2(g)", "steps": [{"step": "NiCl2(g) → NiCl2*", "rev-vdW-DF2": [-3.88, 0.0, 3.4, 3.8, 3.8], "r²SCAN+rVV10": [-3.69, 0.0, 3.2, 3.8, 3.8], "optB88-vdW": [-3.79, 0.0, 3.5, 3.8, 3.8], "RPBE": [-2.74, 0.0, 3.9, 3.8, 3.8]}, {"step": "NiCl2* → NiCl* + Cl*", "values": "as above"}, {"step": "NiCl* → Ni* + Cl*", "values": "as above"}, {"step": "2 Cl* → Cl2(g)", "note": "No minimum was found for Cl2*, whose pieces stand for it.", "rev-vdW-DF2": [4.29, 4.29, -29.4, -21.6, -16.1], "r²SCAN+rVV10": [4.76, 4.76, -34.3, -25.7, -19.6], "optB88-vdW": [4.29, 4.29, -29.3, -21.5, -16.0], "RPBE": [3.57, 3.57, -21.7, -15.2, -10.7], "log10_prefactor": 16.2}, {"step": "Ni* → Ni(s)", "values": "as above"}]}, "by_thermodynamics": {"about": "Each reactant's most favourable overall reaction by itself or with the film, whatever its rate, among the calculated solids and this network's gases, by rev-vdW-DF2's free energy at 300 °C.", "NiCl2": {"reaction": "55/14 Ni2Si(s) + NiCl2(g) → 2/7 Ni31Si12(s) + 1/2 SiCl4(g)", "electronic energy, and free energy at 200, 300 and 400 °C with each gas at 1 bar, in eV": {"rev-vdW-DF2": [-2.46, -1.95, -1.85, -1.75], "r²SCAN+rVV10": [-2.12, -1.62, -1.51, -1.41], "optB88-vdW": [-2.48, -1.97, -1.86, -1.76], "RPBE": [-1.92, -1.41, -1.31, -1.21]}, "agreement": "The functionals agree on the sign at 300 °C, where they differ by up to 0.55 eV, or 34% of its mean size."}, "Si2H6": {"reaction": "2 Ni2Si(s) + Si2H6(g) → 4 NiSi(s) + 3 H2(g)", "electronic energy, and free energy at 200, 300 and 400 °C with each gas at 1 bar, in eV": {"rev-vdW-DF2": [-1.3, -2.25, -2.41, -2.59], "r²SCAN+rVV10": [-1.14, -2.08, -2.25, -2.43], "optB88-vdW": [-1.09, -2.03, -2.2, -2.38], "RPBE": [-0.76, -1.7, -1.87, -2.04]}, "agreement": "The functionals agree on the sign at 300 °C, where they differ by up to 0.54 eV, or 25% of its mean size."}}, "decomposition_in_the_gas": {"method": "Single points in Gaussian bases in our DFT code, on PBE0-D3(BJ) structures, for the single steps that a search with the learned potential OrbMol-v2 found likeliest. Saddles have transition-state theory's rates, and bonds that break without one a ceiling, from rejoining at every collision. The rates are for 10 Pa of the vapour in 100 Pa of N2, and are forward ones alone, so less is lost where the products rejoin. Surfaces, chains and routes of several steps aren't counted, and can be far faster. Against 5 measured rates of silanes' and aluminium alkyls' eliminations at high pressure, the rates were off by a mean factor of 18.1 in ωB97M-V, 19.8 in PBE0-D3(BJ) and 86.0 in r²SCAN-D4. As free-energy barriers, in ωB97M-V, 8 differences between them of over 0.2 eV (0.68 on average) were 29% off, and 100% had the right sign. So ωB97M-V missed our pass mark (tenfold, with differences under 50% off and 85% right in sign). No transition metal's rate was checked, nor the slowing at low pressure. These rates aren't in the simulation.", "NiCl2": {"fastest_at_400_°C": "NiCl2 → NiCl + Cl", "doubts": ["These are the rates of the route through single NiCl2 alone, and neither the vapour's rate nor a ceiling on it: at 300 °C it's mostly oligomers, which may decompose far faster by themselves."], "log10 of the calculated channels' forward rate per second at 200, 300 and 400 °C": {"ωB97M-V": [-29.8, -21.9, -16.8], "PBE0-D3(BJ)": [-31.4, -23.2, -17.9], "r²SCAN-D4": [-35.1, -26.2, -20.6], "ωB97M(2)": [-28.6, -20.9, -16.0], "CCSD(T)": [-32.5, -24.1, -18.7]}, "notes_on_the_results": {"doubts": ["The splitting of Ni2Cl4 isn't counted as decomposition. In ωB97M-V, under 0.1% of the formula units in 10 Pa are single NiCl2 at 100 °C, and 96.7% at 400 °C. The total lacks their reactions with each other, and the oligomers' own channels."]}}, "Si2H6": {"fastest_at_400_°C": "Si2H6 → SiH4 + SiH2", "doubts": ["Some of these results are doubtful; see the notes after them."], "log10 of the calculated channels' forward rate per second at 200, 300 and 400 °C": {"ωB97M-V": [-7.6, -3.8, -1.2], "PBE0-D3(BJ)": [-9.8, -5.4, -2.5], "r²SCAN-D4": [-9.9, -5.5, -2.6], "ωB97M(2)": [-8.0, -4.1, -1.5], "CCSD(T)": [-8.0, -4.1, -1.5]}, "notes_on_the_results": {"doubts": ["This molecule is one of the check's. At 327 °C and high pressure, ωB97M-V's rate for single molecules is 25 times too fast."]}}}}, "simulated_growth": {"about": "Simulated every 25 °C. Growth is the metal's atoms a nm² in the last cycle, and counts from 0.15. It's unlimited, as in chemical vapour deposition, if it's over 30 or if a dose of the precursor by itself still deposits over a quarter as much after 200 to 1,900 s of it, on the shared steps, which lack any traps or routes that this cycle's add. That deposit may then still be changing, by tenfold or more. What one reactant deposits otherwise is named at about that share, and etching is a net loss of the metal. Such rates assume an endless supply of gas. Self-limited growth needn't be saturated, since the cycle may clear the residues that stop a reactant by itself. A window is where growth is self-limited, the metal's share of the deposit is within 9 at.% of the film's, the precursor doesn't go on depositing with its residues, and no foreign solid is named. One is named only if it's favoured at the end of every dose (in unlimited growth, of the precursor's), among the elements and the incomplete set of compounds, nearly all binary, that were calculated. The face also has to hold over one atom a nm² of each of its foreign elements, even if only in whole ligands, so a solid may be favoured within a window too. Of several, the one that gains most for each of its atoms is named, though another may be more stable. All four functionals put every checked deposition from a halide, a carbonyl or RuO4 too far uphill, by about half of its enthalpy's mean size, so a lack of growth, or etching, may be false even where they agree.", "doubt": "For this halide the functionals may err downhill. rev-vdW-DF2's enthalpy of NiCl2(g) → Ni(s) + Cl2(g) at 25 °C is 0.29 eV, 63% under CCSD(T)'s 0.78 (which uses the metal's measured sublimation), and optB88-vdW's is near it. So their growth, above all by the precursor alone, may be false or begin too cold. Any metal from the precursor by itself grows at this compound face's rates, though it would soon cover the face, so such growth may be false. In rev-vdW-DF2 NiCl2's dose is over 10,000 times its vapour pressure at 50 to 275 °C, so it would probably just condense there. The model doesn't let it, so any growth there may be false. Growth counts as self-limited at 450 to 650 °C in RPBE, though it's unlimited at a lower temperature. Only thresholds tell the two apart, so it may still rise in step with the dose. In rev-vdW-DF2 at 75 to 400 °C a dose converts or removes nearly all of the main solid in the one layer within reach, so with a deeper reach it might go on. Near or below the simulated amounts of Si*, DFT's layers rebuild the face or react, so their saturation is unsure, and a real face may go on reacting. Whether rev-vdW-DF2 has a window rests on which adsorbates are assumed to crowd each other.", "rev-vdW-DF2": {"outcomes": {"50 °C": "self-limited growth", "75 to 150 °C": "self-limited growth, off the film's composition; a dose converts or removes nearly all of the main solid within reach, so the amounts may depend on that assumed depth", "175 to 300 °C": "unlimited growth, off the film's composition, with solid NiCl2 favoured; a dose converts or removes nearly all of the main solid within reach, so the amounts may depend on that assumed depth", "325 to 650 °C": "unlimited growth, off the film's composition; a dose converts or removes nearly all of the main solid within reach, so the amounts may depend on that assumed depth"}, "°C": [100, 150, 200, 250, 300, 350, 400], "Ni in a cycle": [15, 30, 32, 34, 54, 57, 61], "Si in a cycle": [31, 60, 64, 69, 110, 110, 120], "Ni from the precursor alone": [0, 0.089, 0.76, 3.0, 6.7, 11, 16]}, "r²SCAN+rVV10": {"outcomes": {"50 to 75 °C": "self-limited growth, with solid NiCl2 favoured", "100 to 150 °C": "self-limited growth, off the film's composition; a dose converts or removes nearly all of the main solid within reach, so the amounts may depend on that assumed depth", "175 to 300 °C": "unlimited growth, off the film's composition, with solid NiCl2 favoured; a dose converts or removes nearly all of the main solid within reach, so the amounts may depend on that assumed depth", "325 to 650 °C": "unlimited growth, off the film's composition; a dose converts or removes nearly all of the main solid within reach, so the amounts may depend on that assumed depth"}, "°C": [100, 150, 200, 250, 300, 350, 400], "Ni in a cycle": [11, 29, 30, 32, 51, 53, 52], "Si in a cycle": [8.6, 58, 61, 64, 100, 110, 100], "Ni from the precursor alone": [0, 0, 0.02, 0, 0, 0, 0]}, "optB88-vdW": {"outcomes": {"50 to 175 °C": "self-limited growth, off the film's composition; a dose converts or removes nearly all of the main solid within reach, so the amounts may depend on that assumed depth", "200 to 300 °C": "unlimited growth, off the film's composition, with solid NiCl2 favoured; a dose converts or removes nearly all of the main solid within reach, so the amounts may depend on that assumed depth", "325 to 650 °C": "unlimited growth, off the film's composition; a dose converts or removes nearly all of the main solid within reach, so the amounts may depend on that assumed depth"}, "°C": [100, 150, 200, 250, 300, 350, 400], "Ni in a cycle": [18, 29, 30, 43, 46, 46, 47], "Si in a cycle": [37, 58, 60, 85, 92, 92, 94], "Ni from the precursor alone": [0, 0.03, 0.068, 0.3, 0.74, 2.4]}, "RPBE": {"outcomes": {"75 to 300 °C": "self-limited growth, off the film's composition; a dose converts or removes nearly all of the main solid within reach, so the amounts may depend on that assumed depth", "325 to 425 °C": "unlimited growth, off the film's composition; a dose converts or removes nearly all of the main solid within reach, so the amounts may depend on that assumed depth", "450 to 650 °C": "self-limited growth, off the film's composition; a dose converts or removes nearly all of the main solid within reach, so the amounts may depend on that assumed depth"}, "°C": [100, 150, 200, 250, 300, 350, 400], "Ni in a cycle": [22, 24, 25, 25, 29, 40, 34], "Si in a cycle": [44, 47, 50, 50, 58, 81, 69], "Ni from the precursor alone": [0, 0, 0, 0, 0, 0, 0]}, "rev-vdW-DF2, if every adsorbate crowds every other": {"50 to 100 °C": "no growth of Ni2Si, with solid NiCl2 favoured", "125 to 250 °C": "self-limited growth, off the film's composition; a dose converts or removes nearly all of the main solid within reach, so the amounts may depend on that assumed depth", "275 to 300 °C": "unlimited growth, off the film's composition, with solid NiCl2 favoured; a dose converts or removes nearly all of the main solid within reach, so the amounts may depend on that assumed depth", "325 to 650 °C": "unlimited growth, off the film's composition; a dose converts or removes nearly all of the main solid within reach, so the amounts may depend on that assumed depth"}, "rev-vdW-DF2, if a metal atom can join or leave the film with one halogen, as at a kink": {"75 to 125 °C": "self-limited growth, off the film's composition; a dose converts or removes nearly all of the main solid within reach, so the amounts may depend on that assumed depth", "150 to 300 °C": "unlimited growth, off the film's composition, with solid NiCl2 favoured; a dose converts or removes nearly all of the main solid within reach, so the amounts may depend on that assumed depth", "325 to 650 °C": "unlimited growth, off the film's composition; a dose converts or removes nearly all of the main solid within reach, so the amounts may depend on that assumed depth"}}, "one_simulated_cycle": {"about": "Cycle 8 of rev-vdW-DF2's simulation at 50 °C, on each nm². Only the largest amounts are given.", "doses": [{"dose": "NiCl2", "gases_given_off_less_taken_up": {"[NiCl2]2(g)": -4.6, "SiCl4(g)": 1.6, "SiCl2(g)": 0.23, "NiCl2(g)": 0.15}, "left_after_its_purge": {"NiCl2*": 4.8, "SiCl*": 3.5, "SiCl3*": 1.7}, "change_in_solids": {"Ni2Si(s)": 3.7, "NiSi(s)": -3.1, "Ni3Si2(s)": -0.085}}, {"dose": "Si2H6", "gases_given_off_less_taken_up": {"H2(g)": 18, "Si2H6(g)": -6.2, "SiHCl3(g)": 1.8, "SiH2Cl2(g)": 0.12, "NiCl2(g)": 0.0053}, "left_after_its_purge": {"SiCl*": 4.5, "Si*": 3.0, "Cl*": 3.0}, "change_in_solids": {"NiSi(s)": 6.2, "Ni2Si(s)": -0.88, "Ni3Si2(s)": 0.17}}]}, "simulated_window_up_to_400_°C": {"rev-vdW-DF2": "50 °C", "r²SCAN+rVV10": "none", "optB88-vdW": "none", "RPBE": "50 °C", "agreement": "The functionals disagree on whether there is one.", "rev-vdW-DF2, if every adsorbate crowds every other": "none", "rev-vdW-DF2, if a metal atom can join or leave the film with one halogen, as at a kink": "50 °C", "caveat": "Within rev-vdW-DF2's window, a long dose of the precursor by itself favours solid NiCl2. So it would condense at this pressure.", "self-limited growth, without the window's other conditions": {"rev-vdW-DF2": "50 to 150 °C", "r²SCAN+rVV10": "50 to 150 °C", "optB88-vdW": "50 to 175 °C", "RPBE": "50 to 300 °C"}}}